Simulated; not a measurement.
{"formula": "Sr4Bi2O9", "space_group": "P2_1/c", "property": "point defect", "of": {"defect": "F on O's site", "site": ["O", "4e", 0.0912, 0.2107, 0.5548]}, "method": {"name": "r²SCAN supercell at one k-point, searched from several starting structures in PBEsol, corrected for its size, and set against HSE06's band edges", "program": "VASP 6.6.1, with our DFT code for the band edges and the permittivity, and pydefect 0.10.1 for the correction"}, "notes": ["Only the nearest neighbours are listed, so longer bonds may be left out.", "The remaining notes are on the crystal's structure and ground state.", "The gap in r²SCAN is typically 20 to 30% too narrow, by our tests."], "caution": "Some of these results are doubtful; see the notes after them.", "values": {"host_band_gap_eV": 2.36, "stable_charges": null, "transition_levels": [{"charges": "+1/0", "above_valence_band_eV": null, "below_conduction_band_eV": null}], "formation_energy_with_fermi_level_at_valence_band_top_eV": {"+1": -1.38, "0": null}, "formation_energy_with_fermi_level_in_mid_gap_eV": -0.2, "growth_for_these_energies": {"chemical_potentials_from_elements_at_0_K_eV": {"F": -3.82, "O": -0.94}, "in_equilibrium_with": ["solid Sr₆Bi₂O₁₁ (structure by analogy)", "solid SrF₂ from the Materials Project", "solid Sr₂Bi₂O₅ from the Materials Project"]}}, "structure": {"cell": {"a": 8.45, "b": 6.124, "c": 19.716, "beta": 114.96}, "sites": [["Sr", "4e", 0.0718, 0.0525, 0.8293], ["Sr", "4e", 0.1592, 0.001, 0.6673], ["Sr", "4e", 0.2499, 0.5528, 0.0097], ["Sr", "4e", 0.4177, 0.0477, 0.1667], ["Bi", "2a", 0, 0, 0], ["Bi", "2b", 0.5, 0, 0], ["Bi", "4e", 0.3303, 0.5069, 0.8376], ["O", "4e", 0.0912, 0.2107, 0.5548], ["O", "4e", 0.143, 0.6637, 0.5986], ["O", "4e", 0.1518, 0.0513, 0.3792], ["O", "4e", 0.194, 0.1896, 0.2462], ["O", "4e", 0.2166, 0.7133, 0.2788], ["O", "4e", 0.2256, 0.5388, 0.4666], ["O", "4e", 0.4623, 0.0336, 0.6907], ["O", "4e", 0.4697, 0.2046, 0.9065], ["O", "4e", 0.4967, 0.7176, 0.9353]], "relaxed_in": "r²SCAN", "starting_structure": "a guess, made by putting other elements into another crystal's structure, and relaxing or resizing it with learned potentials"}, "ground_state": {"method": "r²SCAN", "program": "our DFT code", "energy_above_hull_meV_per_atom": 0, "magnetic_order": "none"}, "notes_on_the_results": {"notes": ["Charges from +1 to −1 were calculated, in a supercell of 120 atoms whose images lie 10.4 Å apart. There, at one mean-value k-point, away from Γ, VASP relaxed 13 defect structures with PBEsol, and then, with r²SCAN, the best at each charge that the defect held. A relaxation stops, often at its first step in the second functional, once it is predicted to gain under 4 meV more in the first or 8 meV in the second, and that gain is counted. One that runs out of steps may have up to 50 meV left. The size correction (after Kumagai and Oba) uses a static permittivity of 16 to 25 by axis. Of three sites it is on the one that is lowest at a charge of +1, by 0.10 and 0.31 eV in PBEsol. Its other charges were started only there, and on another site its levels may differ. Of the nine sites that O has, only three were calculated.", "Aligned by the mean electrostatic potential, HSE06's valence-band top lies 0.78 eV below r²SCAN's, and its conduction-band bottom 0.15 eV above r²SCAN's, whose gap is 1.43 eV with the supercell's settings. These values leave out spin–orbit coupling, which widens the ground state's gap by 0.03 eV. Unless it is said below, a deep level stays put while those edges move, so its depth changes by that edge's shift.", "The level (+1/0) isn't settled: at a charge of 0, not every starting structure settled in the search for a distortion that traps its electron. At a charge of −1 the electron has a wide orbital made of the band's own states, so that electron's energy is counted from the conduction-band bottom, and moves with it from r²SCAN to HSE06.", "At a charge of +1, it has 1 Bi at 2.26 Å and 3 Sr at 2.45 to 2.83 Å, where O had 1 Bi at 2.05 Å and 3 Sr at 2.41 to 2.79 Å. At a charge of −1, it has 1 Bi at 2.28 Å and 3 Sr at 2.43 to 2.91 Å, where O had 1 Bi at 2.05 Å and 3 Sr at 2.41 to 2.79 Å.", "By these energies the crystal can't form from O₂ at 1000 K and 1 bar (−1.10 eV for O), so the growth that needs the least of that gas is taken, whether or not it is the best.", "Not every starting structure settled in the search for a distortion that traps an electron at a charge of +1, so a lower state at a charge of 0 may have been missed. At a charge of −1 the extra electrons spread widely from each of the search's usual starting structures that settled in PBEsol, whose conduction band lies too low. So four distorted starting structures were relaxed again at a k-point where that band lies 0.21 eV higher. None gave a settled structure with those electrons localised in the gap. A DX centre isn't ruled out.", "These further numbers aren't settled. A state at a charge of 0 isn't counted, since a carrier might trap itself more deeply. If it is counted, then by r²SCAN's own states, at +1, 0 and −1, (+1/−1) lies 0.28 eV below the conduction-band bottom, and the metastable (+1/0) lies 0.26 eV below the conduction-band bottom. A carrier in a wide orbital is counted from its band edge there, and moves with it from r²SCAN to HSE06. The energy of an electron in a wide orbital depends on the cell. At its one k-point, the perfect crystal's lowest empty level lies 0.06 eV above the conduction-band bottom. At a charge of 0 the search for a trapped electron found one that is bound by 0.34 eV, but only 15% of it lies on its leading atom. The distortion that traps the electron costs 0.54 eV, so that its light would peak at 1.48 eV.", "At a charge of −1, but for the move of the conduction-band bottom to HSE06's, electrons are bound hardly more deeply than in the perfect crystal, if at all, and may lie on the host. So that charge isn't counted. Whether a charge more negative than 0 is stable isn't known, since that turns on an energy that this method can't give.", "These numbers aren't settled, and are only for information. The charges that came out stable are +1 and −1. With the Fermi level at the valence-band top, the formation energy came out at 0.95 eV or less at a charge of 0 and 2.78 eV at −1. A bound isn't a run's energy, but that of the next charge with a weakly bound carrier added. Counted from the valence-band top, the runs put the level (+1/−1) at 2.08 eV.", "With the Fermi level less than 1.38 eV above the valence-band top its energy is below zero, so it would form until it had pushed the Fermi level back."], "on_the_method": {"known_error": "Twenty donors' levels were 0.15 eV from measured ones on average, but the seven deeper than 0.1 eV were 0.4 off and the worst 1.4; formation energies were 0.5 eV off for Schottky and Frenkel pairs, nearly all in halides, and a like calculation of neutral oxygen vacancies was 0.8 eV off."}}, "run_times": {"this_property": ["Our DFT code, r²SCAN single point (60 atoms, 12 k-points): 12 s on 16 vCPUs (Intel Xeon).", "Our DFT code, HSE06 single point with band energies (60 atoms, 8 k-points, bands at 3 k-points): 4.8 min on 32 vCPUs (Intel Xeon).", "Our DFT code, r²SCAN single point with band energies (60 atoms, 30 k-points, bands at 4 k-points): 33 s on 16 vCPUs (Intel Xeon).", "Our DFT code, r²SCAN DFPT Γ-point phonons, permittivity and Born charges with their ground state (60 atoms, 24 k-points, further k-points of its own for the field's response): 22 min on 16 vCPUs (Intel Xeon).", "pydefect, finite-size charge corrections, 15 runs: 2 to 3 s each on 4 vCPUs, summing to 41 s.", "Its runs, timed or not, include those on the perfect crystal, and any on an element, but not those behind its hull of competing phases."]}}